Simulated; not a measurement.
{"formula": "BaAg3F6", "space_group": "Cmmm", "property": "magnetic ground state among collinear orders", "method": {"name": "r²SCAN", "program": "dft", "known_error": "On insulators without a U in our tests, it told rightly whether a magnet has a net moment or is an antiferromagnet in 124 of 135, missed measured ordered moments by 0.4 μB on average, and gave an order to 9 of 22 that really have none. Its competing phases and elements may have used any of our builds. Put on one zero, their energies agreed within 0.13 meV per atom in nine of ten, but about one magnetic run in fifty ended in another state."}, "notes": ["The moments are spins alone, and a site's is that within a sphere whose radius is about 0.4 of its atom's shortest bond.", "A label such as Ag1 counts that element's sites, in the structure's order."], "caution": "Some of these results are doubtful; see the notes after them.", "values": {"magnetic_order": "antiferromagnetic", "kind_of_order_is_decided_in_this_method": true, "net_moment_μB_per_formula_unit": 0.0, "site_moments_μB": {"Ag1": [0.46, -0.46], "F2": [0.1, -0.1]}, "list_of_orders": [{"order": "the ground state's order (spins opposed in all of the Ag1–Ag1 pairs at 4.08 Å and none at 6.91 Å)", "energy_meV_per_magnetic_atom": -2.5}, {"order": "parallel spins", "energy_meV_per_magnetic_atom": 0}, {"order": "spins opposed in none of the Ag1–Ag1 pairs at 4.08 Å and half at 6.91 Å", "energy_meV_per_magnetic_atom": 0.5}, {"order": "spins opposed in all of the Ag1–Ag1 pairs at 4.08 Å and all at 6.91 Å", "energy_meV_per_magnetic_atom": 1.4}]}, "structure": {"cell": {"a": 7.766, "b": 11.432, "c": 4.081}, "sites": [["Ag", "2a", 0, 0, 0], ["Ag", "4f", 0.25, 0.25, 0.5], ["Ba", "2b", 0.5, 0, 0], ["F", "4j", 0, 0.3591, 0.5], ["F", "8p", 0.1991, 0.1242, 0]], "relaxed_in": "r²SCAN", "starting_structure": "a calculated one from the Alexandria database"}, "ground_state": {"method": "r²SCAN", "program": "dft", "energy_above_hull_meV_per_atom": 57}, "notes_on_the_results": {"notes": ["By their coarse meshes of k-points, the list's energies can be several meV off.", "Spins are opposed in all of the Ag1–Ag1 pairs at 4.08 Å. The spins form alternating (001) layers, 4.1 Å apart.", "This is the lowest state found from 11 collinear starts. The list's distances and energies, per magnetic atom, are from rougher runs with fewer k-points, on the structure relaxed from parallel spins. With the full k-points, and relaxed only where that promised a gain, this state lies 2.5 meV per magnetic atom below parallel spins. Relaxing this order promised next to no gain, so its structure is the one to which the parallel start relaxed. The list leaves out further states, from +1.4 up. In the list, the state at 0 is a metal. The atoms that count as magnetic here are 1/3 of the Ag.", "Without a U, the gap in r²SCAN of a compound with moments on an open d shell can be several times too narrow."]}}